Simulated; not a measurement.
{"property": "core-level binding energies and their shifts (XPS)", "surface": "α-cristobalite SiO₂(101) with 2.4 OSiMe₃ and 2.4 OH per nm²", "species": "Hthd (2,2,6,6-tetramethyl-3,5-heptanedione (enol)), adsorbed whole. No atom of it is within bonding distance of the surface. It accepts 1 hydrogen bond.", "structure_from": "r²SCAN+rVV10 in our DFT code relaxed it, after a search with a learned potential. It's the lowest structure found in which the adsorbate stays whole, and its reactions, which may lead lower, weren't searched for. In that functional it lies at -0.79 eV from the clean slab and the free adsorbate.", "series": ["Core levels after adsorption of the β-diketones on α-cristobalite SiO₂(101) with 2.4 OSiMe₃ and 2.4 OH per nm², changing the end groups", "Core levels after adsorption of Hthd on the metals, nitrides and oxides that meet in selective deposition, changing the surface"], "slab": "The slab was cut from the bulk crystal, with two sheets of tetrahedra. Its lowest layers are held at the bulk's places, and their cut bonds are capped with H. Its top was annealed with the learned potential PET-MAD-S 1.6, and r²SCAN+rVV10 then chose among several forms. SiMe₃ took the place of H in half of the silanols. Here its cell has 66 O, 36 Si, 68 H and 23 C in all, on 1.63 nm², which makes 0.61 of the added species per nm². The groups are crowded, and this is one of several ways to place them.", "definition": "A binding energy is the energy that takes one electron out of that atom's core shell, with the other electrons relaxed and the nuclei held, as in the main line of an X-ray photoelectron spectrum (XPS). It counts from the clean face's vacuum level, with the substrate's own lines held where they are on the clean face, as spectra are aligned in practice. A measured spectrum counts from the sample's Fermi level, and so lies several eV lower, so it's the distances between the lines here, the substrate's included, that compare with one. A shift is this line less the other, so that a positive one is a higher binding energy. Its initial-state part is the change in the depth of the shell's Kohn–Sham level without a hole, and its final-state part is the rest, which is negative where the hole is better screened. Satellites, multiplets and vibrations are left out.", "method": "Plane-wave PAW DFT in VASP 6.6.1, in r²SCAN, HSE06 and PBEsol, all on that one structure, with a cutoff of 450 eV, real-space projectors, Gaussian smearing of 0.05 eV, the Γ point, and the Coulomb kernel cut off across the vacuum. The PAW files are O, Si_GW, H and C. Each energy is the difference of two self-consistent total energies, with and without the hole (ΔSCF). The hole is spherical and has no spin, and the rest of the core is frozen. The runs have no spin. The electron leaves the slab. Our own classical correction turns the thin slab, with a hole in every cell, into a thick solid with one hole. It treats the hole as a charge in a layered dielectric (after Komsa and Pasquarello, Phys. Rev. Lett. 110, 095505, 2013), whose permittivity is the slab's own answer to a field in r²SCAN. With a hole the bands' fillings are held, with few or no empty bands, so VASP's warnings of too few bands and of their order are expected. The energy is minimised until a step gains under 3 meV, or for at most 16 steps (twice, if those still gain over 30), in PBEsol from the ground state's orbitals, and then in each other functional from the last one's. That aims at the state which grows out of the ground state, though where the hole pulls an empty level down, electrons can drift into it. Charges are Bader's, from critic2, and count the hole's own. They're only a rough guide to a shift, since a hole makes its atom's basin swell, and the border between two atoms of one element moves easily. So a species' gain of Bader electrons overstates what the hole draws from the slab, most of all where its atom is bonded to the surface. A bond here is a distance within about 0.4 Å of the sum of two covalent radii.", "scale": "The calculation gives only differences, so each functional is made to match one measured line of each element, which no shift depends on: O 1s at 539.9 eV in H2O gas (as given by Ozaki et al., 2016); C 1s at 290.84 eV in CH4 gas (as given by Wang and Chong, 2025); Si 2p3/2 at 107.1 eV in SiH4 gas (our estimate from the 107.3 eV that Ozaki et al., 2016 give for Si 2p, which we take for the doublet's centre).", "known_errors": "Our lab check was on OH, water and small molecules on oxides, half of them on TiO₂. r²SCAN missed 14 measured shifts between two lines of one element in one sample by 0.30 eV on average, or 11% of their mean size (HSE06 by 0.31 eV and PBEsol by 0.29 eV), and by 1.1 at most, and had the right sign in 14 of the 14 of 0.2 eV or more. It missed 4 distances between lines of unlike elements by 0.34 eV on average, or 0.16% (HSE06 by 0.26 eV and PBEsol by 0.53 eV), and by 0.5 at most. That met our own marks. It had no case like this one, with such a species on this sort of substrate, so these values' errors may be larger. On the molecules by which we chose the PAW files, r²SCAN's shifts differed on average from those of all-electron PySCF, whose whole core relaxes, by 0.03 eV for O (2%; 8 molecules; 0.05 eV in the final-state part alone), 0.05 eV for C (1%; 10 molecules; 0.03 eV in the final-state part alone) and 0.18 eV for Si (7%; 6 molecules; 0.11 eV in the final-state part alone). In tests on a few insulators and semiconductors, a line moved by 0.03 eV on average and 0.16 at most with the holes twice as far apart, at the same coverage (21 holes, in PBEsol); by 0.03 eV on average and 0.10 at most with a thicker slab (9 holes, in PBEsol); by 0.01 eV on average and 0.08 at most with a finer k-mesh (15 holes, in PBEsol); by 0.03 eV on average and 0.13 at most with a cutoff of 600 eV and exact projectors (9 holes, in r²SCAN). Between our thin slabs of one compound, the distance of the substrate's own lines from each other varies by up to about 0.4 eV (0.7 in SrTiO₃). No shift of a surface species from a free molecule was checked against measurements, and such a one also has the error of the face's vacuum level. The lines are for this coverage, and include the field of the species in the other cells. In three PBEsol tests outside metals, a quarter of the coverage moved a line by 0.14 to 0.37 eV, or 14 to 27% of the species' change to the vacuum level. A line also depends on its structure: bonds 0.02 Å shorter moved one molecule's Hf 4f by 0.22 eV.", "substrate": {"about": "Its own lines are of a hole on one atom near the clean slab's middle, which is only 7 Å under its outermost atoms, moved by their initial-state shifts to the mean of that element's atoms there.", "binding_energy_eV": {"Si 2p3/2": {"r²SCAN": 107.84, "HSE06": 107.87, "PBEsol": 107.58}, "O 1s": {"r²SCAN": 537.27, "HSE06": 537.23, "PBEsol": 537.22}}, "electronic_permittivity_in_the_slab's_middle_in_r²SCAN": 2.2, "change_of_the_vacuum_level_from_the_clean_face's_in_r²SCAN_eV": -0.64}, "lines": [{"line": "O 1s", "atom": "O1", "which_is": "O in Hthd (which has no bond to the surface), bonded to C", "atoms_like_it_with_itself": 1, "bond_lengths_ang": {"C": [1.26]}, "hydrogen_bonds": ["accepted from O, 1.73 Å from the H", "accepted from O, 1.53 Å from the H"], "height_over_the_clean_face's_outermost_heavy_atom_ang": -1.0, "binding_energy_eV": {"r²SCAN": 536.98, "HSE06": 536.93, "PBEsol": 537.05}, "shifts": [{"from": "the substrate's own line", "eV": {"r²SCAN": -0.29, "HSE06": -0.3, "PBEsol": -0.17}, "initial-state_part_in_r²SCAN_eV": 0.46, "final-state_part_in_r²SCAN_eV": -0.75}, {"from": "free Hthd's O bonded to C", "eV": {"r²SCAN": 0.02, "HSE06": 0.0, "PBEsol": -0.03}, "initial-state_part_in_r²SCAN_eV": 0.82, "final-state_part_in_r²SCAN_eV": -0.8}], "in_r²SCAN": {"bader_charge_without_and_with_the_hole_e": [-1.2, -0.72], "species'_gain_of_bader_electrons_with_the_hole": 0.08, "correction_for_the_hole's_images_already_included_eV": 2.32}}, {"line": "C 1s", "atom": "C2", "which_is": "C in Hthd (which has no bond to the surface), bonded to O and 2 C", "atoms_like_it_with_itself": 2, "bond_lengths_ang": {"O": [1.32], "C": [1.37, 1.51]}, "height_over_the_clean_face's_outermost_heavy_atom_ang": 1.2, "binding_energy_eV": {"r²SCAN": 292.18, "HSE06": 292.34, "PBEsol": 292.14}, "shifts": [{"from": "free Hthd's C bonded to O and 2 C (the mean of 2 such atoms, at 292.26 eV in r²SCAN, which lie from 292.21 to 292.31)", "eV": {"r²SCAN": -0.08, "HSE06": -0.11, "PBEsol": -0.13}, "initial-state_part_in_r²SCAN_eV": 0.69, "final-state_part_in_r²SCAN_eV": -0.77}], "in_r²SCAN": {"bader_charge_without_and_with_the_hole_e": [0.64, -0.48], "species'_gain_of_bader_electrons_with_the_hole": 0.07, "correction_for_the_hole's_images_already_included_eV": 2.39}}, {"line": "O 1s", "atom": "O3", "which_is": "O in Hthd (which has no bond to the surface), bonded to H and C", "atoms_like_it_with_itself": 1, "bond_lengths_ang": {"H": [1.02], "C": [1.32]}, "hydrogen_bonds": ["donated to O, 1.53 Å from the H"], "height_over_the_clean_face's_outermost_heavy_atom_ang": 0.0, "binding_energy_eV": {"r²SCAN": 538.3, "HSE06": 538.28, "PBEsol": 538.28}, "shifts": [{"from": "the substrate's own line", "eV": {"r²SCAN": 1.04, "HSE06": 1.05, "PBEsol": 1.06}, "initial-state_part_in_r²SCAN_eV": 1.3, "final-state_part_in_r²SCAN_eV": -0.26}, {"from": "free Hthd's O bonded to H and C", "eV": {"r²SCAN": -0.01, "HSE06": 0.0, "PBEsol": -0.06}, "initial-state_part_in_r²SCAN_eV": 0.75, "final-state_part_in_r²SCAN_eV": -0.76}], "in_r²SCAN": {"bader_charge_without_and_with_the_hole_e": [-1.21, -0.73], "species'_gain_of_bader_electrons_with_the_hole": 0.06, "correction_for_the_hole's_images_already_included_eV": 2.34}}, {"line": "C 1s", "atom": "C4", "which_is": "C in Hthd (which has no bond to the surface), bonded to 3 H and C", "atoms_like_it_with_itself": 1, "bond_lengths_ang": {"H": [1.09, 1.09, 1.09], "C": [1.53]}, "height_over_the_clean_face's_outermost_heavy_atom_ang": -0.9, "binding_energy_eV": {"r²SCAN": 289.48, "HSE06": 289.52, "PBEsol": 289.46}, "shifts": [{"from": "free Hthd's C bonded to 3 H and C (the mean of 3 such atoms, at 290.34 eV in r²SCAN, which lie from 290.15 to 290.43)", "eV": {"r²SCAN": -0.85, "HSE06": -0.86, "PBEsol": -0.9}, "initial-state_part_in_r²SCAN_eV": -0.05, "final-state_part_in_r²SCAN_eV": -0.8}], "in_r²SCAN": {"bader_charge_without_and_with_the_hole_e": [-0.05, -1.13], "species'_gain_of_bader_electrons_with_the_hole": 0.05, "correction_for_the_hole's_images_already_included_eV": 2.27}}, {"line": "C 1s", "atom": "C5", "which_is": "C in Hthd (which has no bond to the surface), bonded to 3 H and C", "atoms_like_it_with_itself": 5, "bond_lengths_ang": {"H": [1.09, 1.09, 1.09], "C": [1.54]}, "height_over_the_clean_face's_outermost_heavy_atom_ang": 2.0, "binding_energy_eV": {"r²SCAN": 290.16, "HSE06": 290.2, "PBEsol": 290.13}, "shifts": [{"from": "free Hthd's C bonded to 3 H and C (the one at 290.46 eV in r²SCAN, 1.53 Å from its heavy neighbour)", "eV": {"r²SCAN": -0.3, "HSE06": -0.28, "PBEsol": -0.35}, "initial-state_part_in_r²SCAN_eV": 0.37, "final-state_part_in_r²SCAN_eV": -0.67}], "in_r²SCAN": {"bader_charge_without_and_with_the_hole_e": [0.03, -1.08], "species'_gain_of_bader_electrons_with_the_hole": 0.05, "range_of_the_like_atoms'_initial-state_shifts_from_this_one_eV": [-0.06, 0.17], "correction_for_the_hole's_images_already_included_eV": 2.47}}, {"line": "C 1s", "atom": "C6", "which_is": "C in Hthd (which has no bond to the surface), bonded to 4 C", "atoms_like_it_with_itself": 2, "bond_lengths_ang": {"C": [1.52, 1.53, 1.54, 1.54]}, "height_over_the_clean_face's_outermost_heavy_atom_ang": 0.4, "binding_energy_eV": {"r²SCAN": 290.5, "HSE06": 290.6, "PBEsol": 290.57}, "shifts": [{"from": "free Hthd's C bonded to 4 C (the one at 290.72 eV in r²SCAN, 1.53, 1.53, 1.54 and 1.54 Å from its heavy neighbours)", "eV": {"r²SCAN": -0.23, "HSE06": -0.23, "PBEsol": -0.28}, "initial-state_part_in_r²SCAN_eV": 0.45, "final-state_part_in_r²SCAN_eV": -0.68}], "in_r²SCAN": {"bader_charge_without_and_with_the_hole_e": [0.07, -0.99], "species'_gain_of_bader_electrons_with_the_hole": 0.06, "range_of_the_like_atoms'_initial-state_shifts_from_this_one_eV": [0.0, 0.32], "correction_for_the_hole's_images_already_included_eV": 2.34}}, {"line": "C 1s", "atom": "C7", "which_is": "C in Hthd (which has no bond to the surface), bonded to H and 2 C", "atoms_like_it_with_itself": 1, "bond_lengths_ang": {"H": [1.08], "C": [1.37, 1.43]}, "height_over_the_clean_face's_outermost_heavy_atom_ang": 1.3, "binding_energy_eV": {"r²SCAN": 289.67, "HSE06": 289.69, "PBEsol": 289.73}, "shifts": [{"from": "free Hthd's C bonded to H and 2 C", "eV": {"r²SCAN": -0.05, "HSE06": -0.05, "PBEsol": -0.1}, "initial-state_part_in_r²SCAN_eV": 0.61, "final-state_part_in_r²SCAN_eV": -0.66}], "in_r²SCAN": {"bader_charge_without_and_with_the_hole_e": [-0.07, -1.27], "species'_gain_of_bader_electrons_with_the_hole": 0.06, "correction_for_the_hole's_images_already_included_eV": 2.39}}], "agreement_of_the_functionals": {"shifts_whose_sign_they_agree_on": 5, "shifts_whose_sign_they_disagree_on": 0, "other_shifts_within_0.1_eV_of_zero_in_one_or_more": 4, "their_mean_span": "0.06 eV, or 18% of the shifts' mean size"}, "clean_face's_top_atoms'_binding_energies_in_r²SCAN_eV": ["C bonded to 3 H and Si, 0.0 Å deep: 289.00", "O bonded to H and Si, 3.3 Å deep: 537.76", "O bonded to 2 Si, 2.7 Å deep: 536.72", "C bonded to 3 H and Si, 0.8 Å deep: 288.84", "C bonded to 3 H and Si, 1.9 Å deep: 288.60"], "structure": {"about": "In Å, with z along the outward normal. The atoms with lines are numbered, and the rest of the species and the slab's nearest atoms follow.", "cell_ang": [[12.857, 0.0, 0.0], [-2.052, 12.692, 0.0], [0.0, 0.0, 26.0]], "atoms": ["O1 0.00 0.00 0.00", "C2 1.33 -1.20 2.11", "O3 1.81 -1.43 0.91", "C4 -2.34 1.44 0.08", "C5 2.25 -3.35 2.92", "C6 -1.62 1.14 1.40", "C7 0.22 -0.41 2.28", "C -2.59 0.52 2.41", "C -1.05 2.44 1.97", "C -0.43 0.20 1.17", "C 2.12 -1.85 3.22", "C 3.52 -1.21 3.24", "C 1.45 -1.67 4.58", "H -2.91 -0.48 2.12", "H -3.48 1.15 2.47", "H -2.16 0.47 3.41", "H -0.39 2.93 1.25", "H -0.48 2.27 2.89", "H -1.87 3.13 2.20", "H -2.70 0.54 -0.40", "H -1.69 1.96 -0.63", "H -3.20 2.09 0.28", "H -0.16 -0.24 3.28", "H 1.20 -0.91 0.28", "H 3.46 -0.14 3.43", "H 4.11 -1.68 4.03", "H 4.02 -1.36 2.28", "H 2.86 -3.83 3.69", "H 1.28 -3.84 2.89", "H 2.74 -3.51 1.96", "H 2.05 -2.17 5.34", "H 0.45 -2.09 4.60", "H 1.39 -0.61 4.86", "H -0.11 0.74 -1.56", "H 1.10 4.51 1.04", "H -2.58 -1.61 0.13", "H 7.97 -0.63 0.95", "H 1.89 -4.36 -0.06", "H 4.02 -1.10 -0.12", "H 1.82 2.20 0.58", "H 5.17 0.01 0.63", "H -0.23 -8.34 -0.04", "O 0.00 1.20 -2.42", "H 0.05 -3.27 0.48", "H -0.36 -4.86 1.14", "H 4.98 -3.65 0.56", "H 3.14 1.19 1.17", "H -1.15 -3.41 1.76", "H 8.31 -2.36 1.07", "H -1.71 -1.81 -1.38", "H -0.27 -7.06 1.18", "C -2.54 -2.21 -0.78", "C 4.99 -0.62 -0.24", "H -3.46 -2.05 -1.33", "C -0.76 -3.90 0.86", "C 7.51 -1.62 1.02", "C 0.82 5.55 0.95"]}, "run_times": ["the ground state of a slab in VASP, in PBEsol and then r²SCAN and then HSE06, with its answer to a field (193 atoms): 2,778 s on 16 vCPUs (AMD EPYC).", "a core hole of a slab in VASP, in PBEsol and then r²SCAN and then HSE06, 7 runs (193 atoms): 971 to 1,765 s each on 16 vCPUs (AMD EPYC, Intel Xeon)."]}